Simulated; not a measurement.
{"formula": "Na2BaGeTe4", "space_group": "I-42m", "property": "band gap", "method": {"name": "HSE06, without phonons or spin–orbit coupling, but for the values that name the coupling", "program": "dft", "known_error": "In our tests on 27 semiconductors to which it gave under 1 eV, HSE06 missed the measured gap by 0.2 eV on average."}, "notes": ["The change that spin–orbit coupling makes to the gap is from HSE06 made self-consistent with it.", "Coordinates of k are in the reciprocal axes of the conventional cell."], "values": {"band_gap_eV": 0.72, "gap_type": "direct", "valence_top_at": "zone-boundary point k = (0, 0, 1)", "conduction_bottom_at": "zone-boundary point k = (0, 0, 1)", "least_direct_gap_eV": 0.72, "band_gap_with_spin_orbit_eV": 0.75, "least_direct_gap_with_spin_orbit_eV": 0.75}, "structure": {"cell": {"a": 7.841, "c": 8.383}, "sites": [["Na", "4c", 0, 0.5, 0], ["Ba", "2a", 0, 0, 0], ["Ge", "2b", 0, 0, 0.5], ["Te", "8i", 0.1958, 0.1958, 0.3272]], "relaxed_in": "r²SCAN+rVV10", "starting_structure": "a calculated one, made by putting other elements into a structure from the Materials Project or the Crystallography Open Database and relaxing it with the learned potential PET-OMat"}, "ground_state": {"method": "r²SCAN+rVV10", "program": "dft", "energy_above_hull_meV_per_atom": 10, "band_gap_eV": 0.32, "band_gap_with_spin_orbit_eV": 0.37, "magnetic_order": "none"}, "notes_on_the_results": {"notes": ["The coupling changes the ground state's gap by at most a third, and on average narrows its direct gaps by under a third of the least one, so the bands are taken not to be inverted by it."]}, "run_times": {"this_property": ["HSE06 single point (8 atoms, 4×4×4 k-mesh): 14 s on 16 vCPUs (AMD EPYC).", "HSE06 single point with band energies (8 atoms, 45 k-points, bands at 1 k-point): 14 s on 16 vCPUs (AMD EPYC).", "HSE06+SOC single point with band energies (8 atoms, 45 k-points, bands at 2 k-points): 91 s on 32 vCPUs (AMD EPYC).", "Together these used 56 vCPU-minutes."]}}